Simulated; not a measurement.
{"formula": "LaNi2In", "space_group": "Pmma", "property": "vacancy", "of": {"defect": "La vacancy", "charge": 0}, "method": {"name": "r²SCAN supercell, relaxed in a fixed cell", "program": "dft", "known_error": "In 25 pure metals the vacancy's energy was 0.3 eV from the measured one on average and up to 1.1 eV off; no alloy or metallic compound was checked, and of magnetic compounds only two oxides, whose O vacancies were 0.3 and 0.9 eV too high."}, "notes": ["It is in a supercell of 48 atoms that repeats every 9.8 Å.", "In the compound the chemical potential of La is at most its element's, and wherever it is lower, the vacancy costs less by as much."], "structure": {"cell": {"a": 5.264, "b": 4.108, "c": 7.152}, "sites": [["La", "2e", 0.25, 0, 0.2716], ["Ni", "2b", 0, 0.5, 0], ["Ni", "2e", 0.25, 0, 0.8941], ["In", "2f", 0.25, 0.5, 0.6642]], "relaxed_in": "r²SCAN", "starting_structure": "a calculated one from the Materials Project"}, "values": {"formation_energy_with_its_atom_put_in_its_element_eV": 3.15, "the_same_with_no_atom_moved_eV": 3.55, "element_as": "double hcp La (space group P6_3/mmc)", "change_of_net_moment_muB": 0.0}, "ground_state": {"method": "r²SCAN", "program": "dft", "energy_above_hull_meV_per_atom": 4, "magnetic_order": "none"}, "notes_on_the_results": {"notes": ["Relaxing moves the nearest atoms: 7 Ni by between 0.29 Å inwards and 0.04 Å outwards.", "A learned potential (PET-OMat) gave DFT its first guess, and found no other low minimum by pushing the atoms around this vacancy."]}, "run_times": {"this_property": ["The learned potential PET-OMat, relaxations of a supercell with a vacancy (47 atoms, 1 defect position): 49 s on 16 vCPUs (AMD EPYC).", "r²SCAN relaxation in a fixed cell, 2 runs (18 k-points, 4 steps): 43 s (48 atoms) and 44 s (47 atoms) on 16 vCPUs (AMD EPYC).", "r²SCAN single point, 5 runs: from 31 s (47 atoms, 18 k-points) to 3.2 min (47 atoms, 180 k-points) on 16 vCPUs (AMD EPYC), summing to 7.4 min.", "r²SCAN single point (8 atoms, 108 k-points): 26 s on 4 vCPUs (AMD EPYC).", "Together these used 2.6 vCPU-hours.", "Its runs, timed or not, include those on the perfect crystal, but not any shared ones behind its element's energy."]}}